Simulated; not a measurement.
{"formula": "CuMoO3F2", "space_group": "P2_1/m", "property": "phonon spectrum", "method": {"name": "harmonic phonons by finite displacements in r²SCAN", "program": "The DFT code for the forces and phonopy 4.13 for the interpolation, with our own scripts for the force constants and sums", "known_error": "In our tests of r²SCAN on magnetic insulators, mostly with a U, the highest optical frequency at Γ, without any longitudinal shift, was typically 1% from the measured one and at worst 35% (17 crystals), and the entropy, which lacks the spins' part, up to 22% too low (4)."}, "notes": ["The force constants are from frozen waves at 10 distinct wavevectors, on a superlattice that is at least 11 Å across.", "The LO–TO splitting is from Born charges and ε∞ found by perturbation theory with PBEsol+U, on the crystal as relaxed in PBEsol+U, with a U of 7 eV on Cu and 4.38 eV on Mo, so the longitudinal modes and the highest frequency are less sure than the rest.", "The optical frequencies at Γ are without the shift of the longitudinal modes.", "The sums over the modes are given whether or not the crystal survives to each temperature, and leave out anharmonicity, thermal expansion and the spins' part.", "An instability between the calculated wavevectors could be missed, as could a weak one to a uniform strain.", "The Debye temperature is that of a Debye spectrum with the same mean frequency, and can lie far from the usual one, which rests on the sound waves.", "Wavevectors q are in the reciprocal axes of the conventional cell.", "The remaining notes are on the crystal's structure and ground state.", "r²SCAN can choose the wrong magnetic order, or give one to a crystal that really has none."], "caution": "Some of these results are doubtful; see the notes after them.", "structure": {"cell": {"a": 3.656, "b": 9.633, "c": 5.223, "beta": 105.74}, "sites": [["Cu", "2a", 0, 0, 0], ["Mo", "2e", 0.2147, 0.25, 0.5277], ["O", "2e", 0.7442, 0.25, 0.6191], ["O", "4f", 0.1247, 0.1106, 0.3097], ["F", "4f", 0.3402, 0.1085, 0.8577]], "relaxed_in": "r²SCAN", "starting_structure": "a calculated one from the Open Quantum Materials Database"}, "values": {"has_imaginary_modes": null, "highest_frequency_cm-1": 1023, "optical_frequencies_at_gamma_cm-1": [44, 67, 84, 98, 121, 140, 151, 161, 184, 189, 215, 216, 220, 247, 249, 278, 284, 287, 293, 295, 306, 322, 327, 348, 367, 383, 390, 394, 405, 447, 451, 456, 475, 553, 555, 893, 965, 972, 978], "highest_longitudinal_frequency_at_gamma_cm-1": 1023, "frequencies_at_zone_boundary_cm-1": {"q = (1/2, 0, 0)": [4, 52, 73, 81, 89, 95, 105, 120, 132, 142, 171, 178, 216, 233, 237, 246, 253, 254, 280, 286, 312, 316, 357, 362, 367, 372, 376, 384, 394, 402, 418, 429, 443, 459, 485, 501, 814, 852, 895, 927, 987, 992], "q = (1/2, 0, 1/2)": [35, 72, 80, 90, 96, 119, 122, 133, 147, 167, 172, 186, 208, 210, 213, 233, 247, 276, 276, 295, 308, 344, 346, 348, 364, 372, 383, 389, 393, 403, 416, 417, 433, 458, 495, 498, 819, 838, 899, 913, 991, 992], "q = (1/2, 1/2, 1/2)": [38, 38, 76, 76, 119, 119, 148, 148, 158, 158, 174, 174, 195, 195, 233, 233, 250, 250, 286, 286, 343, 343, 349, 349, 354, 354, 387, 387, 403, 403, 414, 414, 446, 446, 497, 497, 827, 827, 907, 907, 991, 991], "q = (1/2, 1/2, 0)": [42, 42, 74, 74, 108, 108, 126, 126, 131, 131, 149, 149, 234, 234, 246, 246, 253, 253, 270, 270, 338, 338, 343, 343, 372, 372, 379, 379, 396, 396, 425, 425, 452, 452, 493, 493, 828, 828, 916, 916, 990, 990], "q = (0, 1/2, 0)": [43, 43, 63, 63, 68, 68, 104, 104, 129, 129, 167, 167, 211, 211, 233, 233, 266, 266, 276, 276, 296, 296, 306, 306, 312, 312, 368, 368, 387, 387, 400, 400, 449, 449, 474, 474, 554, 554, 968, 968, 982, 982], "q = (0, 0, 1/2)": [64, 69, 77, 91, 96, 99, 104, 137, 155, 156, 168, 174, 190, 196, 222, 224, 234, 250, 260, 271, 283, 286, 293, 310, 314, 335, 352, 354, 397, 399, 424, 431, 435, 452, 472, 497, 558, 560, 912, 917, 977, 1006], "q = (0, 1/2, 1/2)": [64, 64, 88, 88, 101, 101, 122, 122, 145, 145, 172, 172, 194, 194, 220, 220, 246, 246, 277, 277, 283, 283, 298, 298, 317, 317, 351, 351, 397, 397, 426, 426, 452, 452, 485, 485, 559, 559, 912, 912, 992, 992]}, "dispersion_cm-1": {"(ζ, 0, 0)": {"ζ = 0": [0, 0, 0, 44, 67, 84, 114, 121, 140, 161, 184, 189, 198, 215, 216, 235, 247, 249, 278, 287, 293, 295, 306, 322, 326, 348, 367, 374, 383, 391, 394, 408, 447, 451, 456, 485, 553, 852, 893, 965, 972, 983], "ζ = 1/4*": [48, 52, 59, 78, 86, 105, 121, 132, 134, 150, 160, 185, 218, 223, 229, 243, 247, 271, 276, 285, 296, 301, 343, 346, 349, 367, 371, 381, 384, 389, 396, 427, 435, 449, 460, 487, 775, 844, 894, 948, 976, 993], "ζ = 1/2": [4, 52, 73, 81, 89, 95, 105, 120, 132, 142, 171, 178, 216, 233, 237, 246, 253, 254, 280, 286, 312, 316, 357, 362, 367, 372, 376, 384, 394, 402, 418, 429, 443, 459, 485, 501, 814, 852, 895, 927, 987, 992]}, "(0, ζ, 0)": {"ζ = 0": [0, 0, 0, 44, 67, 86, 98, 122, 140, 151, 161, 185, 189, 216, 220, 244, 249, 274, 278, 284, 290, 293, 295, 306, 323, 327, 348, 379, 383, 390, 394, 405, 447, 451, 475, 477, 553, 555, 965, 972, 978, 993], "ζ = 1/4*": [24, 36, 36, 55, 63, 83, 99, 115, 134, 141, 164, 174, 201, 213, 226, 240, 254, 275, 277, 279, 291, 296, 299, 307, 318, 319, 357, 376, 385, 390, 396, 404, 447, 451, 474, 476, 553, 555, 965, 971, 978, 989], "ζ = 1/2": [43, 43, 63, 63, 68, 68, 104, 104, 129, 129, 167, 167, 211, 211, 233, 233, 266, 266, 276, 276, 296, 296, 306, 306, 312, 312, 368, 368, 387, 387, 400, 400, 449, 449, 474, 474, 554, 554, 968, 968, 982, 982]}, "(0, 0, ζ)": {"ζ = 0": [0, 0, 0, 44, 67, 84, 99, 121, 140, 156, 161, 184, 189, 215, 216, 221, 247, 249, 278, 284, 287, 295, 306, 322, 325, 331, 348, 367, 383, 390, 394, 436, 447, 451, 456, 516, 553, 562, 893, 965, 972, 1023], "ζ = 1/4*": [35, 62, 68, 75, 85, 92, 96, 122, 130, 153, 161, 178, 198, 200, 224, 225, 250, 261, 266, 274, 281, 290, 296, 306, 314, 332, 353, 366, 390, 396, 417, 435, 436, 454, 460, 508, 556, 562, 896, 951, 970, 1014], "ζ = 1/2": [64, 69, 77, 91, 96, 99, 104, 137, 155, 156, 168, 174, 190, 196, 222, 224, 234, 250, 260, 271, 283, 286, 293, 310, 314, 335, 352, 354, 397, 399, 424, 431, 435, 452, 472, 497, 558, 560, 912, 917, 977, 1006]}}, "density_of_states": {"bin_width_cm-1": 100, "percent_of_modes": [11, 18, 20, 22, 14, 1, 1, 1, 2, 9, 0]}, "mean_frequency_cm-1": 353, "mean_frequency_by_element_cm-1": {"Cu": 206, "Mo": 294, "O": 458, "F": 297}, "debye_temperature_of_the_mean_frequency_K": 676, "widest_gap_cm-1": 29, "branch_groups": [{"branches": 36, "range_cm-1": [0, 524], "kinetic_energy_percent": {"O": 35, "F": 33, "Cu": 17, "Mo": 15}}, {"branches": 2, "range_cm-1": [553, 865], "kinetic_energy_percent": {"O": 86}}, {"branches": 4, "range_cm-1": [893, 1023], "kinetic_energy_percent": {"O": 90}}], "zero_point_energy_meV_per_atom": 65.6, "vibrational_free_energy_meV_per_atom": {"50 K": 65, "100 K": 63, "200 K": 52, "298 K": 34, "600 K": -59, "1000 K": -238}, "vibrational_entropy_J_per_K_mol_atoms": {"50 K": 1.9, "100 K": 6.0, "200 K": 14.6, "298 K": 21.6, "600 K": 36.6, "1000 K": 48.7}, "isochoric_heat_capacity_J_per_K_mol_atoms": {"50 K": 3.6, "100 K": 8.8, "200 K": 15.9, "298 K": 19.3, "600 K": 23.0, "1000 K": 24.2}, "isochoric_specific_heat_at_298_K_J_per_g_K": 0.55, "mean_on_site_force_constant_N_per_m": {"Cu": 220, "Mo": 779, "O": 284, "F": 118}, "rms_displacement_along_one_axis_at_298_K_Å": null, "rms_displacement_along_one_axis_at_0_K_Å": null, "rms_displacement_by_axis_at_298_K_Å": null}, "ground_state": {"method": "r²SCAN", "program": "dft", "energy_above_hull_meV_per_atom": 0, "magnetic_order": "antiferromagnetic"}, "notes_on_the_results": {"notes": ["No mode is imaginary at the wavevectors that were calculated. Between them the interpolation dips to 19i cm⁻¹ in a few modes, which is probably its own error. Calculated directly at q = (0, 1/4, 1/8), where it gave 9i, the lowest mode is 25 cm⁻¹.", "The mode of 4 cm⁻¹ at q = (1/2, 0, 0) is within the calculation's noise of zero, and so might be imaginary.", "The zone's boundary is listed only where a wave doubles the cell. The softest mode there has 37% of its kinetic energy on O, 35% on Cu and 23% on F. O moves furthest.", "The displacements are unsettled and may be far off, and the sums at 50 to 200 K are less sure than the rest, since they rest on the longest waves, which the interpolation makes too soft.", "The forces are those of its calculated antiferromagnetic order at 0 K.", "The dispersion's lines are in the reciprocal axes of the conventional cell, and run from Γ up to the wave that doubles the primitive cell. A point with * is interpolated, which is least sure for the lowest branches, and can make a real mode imaginary. At ζ = 0 the longitudinal modes have their shift for that direction. Here the interpolation may well make the lowest modes too soft.", "The remaining notes are on the crystal's structure and ground state.", "Without a U, the gap in r²SCAN of a compound with moments on an open d shell can be several times too narrow."]}, "run_times": {"this_property": ["r²SCAN single point, 176 runs (spin-polarised): from 18 s (28 atoms, 96 k-points) to 8.6 min (112 atoms, 20 k-points) on 16 vCPUs, summing to 7.0 h.", "PBEsol+U single point, 2 runs (28 atoms, 28 k-points, spin-polarised): 18 to 30 s each on 4 vCPUs (AMD EPYC).", "PBEsol+U single point (28 atoms, 108 k-points, spin-polarised): 23 s on 16 vCPUs (AMD EPYC).", "PBEsol+U search for the lowest filling of the orbitals (28 atoms, 8 k-points, spin-polarised, light settings): 49 s on 4 vCPUs (AMD EPYC).", "PBEsol+U relaxation (28 atoms, 28 k-points, spin-polarised, 6 steps): 11 s on 16 vCPUs (AMD EPYC).", "PBEsol+U single point with band energies, 2 runs (28 atoms, 108 k-points, spin-polarised): 29 s (bands at 44 k-points) and 42 s (bands at 88 k-points) on 16 vCPUs (AMD EPYC).", "PBEsol+U DFPT permittivity and Born charges with their ground state (28 atoms, 40 k-points, further k-points of its own for the field's response, spin-polarised): 58 s on 16 vCPUs (AMD EPYC).", "phonopy, phonon spectrum and thermal properties from given force constants (14 atoms): 11 s on 4 vCPUs (Intel Xeon).", "phonopy, phonon density of states from given force constants (14 atoms): 4 s on 4 vCPUs (Intel Xeon).", "phonopy, phonon dispersion from given force constants (14 atoms): 1 s on 4 vCPUs (Intel Xeon).", "Together these used 113 vCPU-hours."]}}